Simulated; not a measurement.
{"formula": "CdMnH2F8", "space_group": "C2/m", "property": "orbital make-up of the electronic states", "method": {"name": "r²SCAN+U+rVV10 (U = 1.7 eV on Mn), with Löwdin's projections of the states", "program": "our DFT code", "known_error": "In our tests on eleven compounds of Cr to Ni, VASP's U, which acts on other orbitals than our DFT code's, gave the d states 1 to 9 points more of the valence edge, in one made the lowest empty state another band's, and moved the d states' centre up by up to 0.4 eV and the anion's p down by up to 0.6 in the five where those were compared, while another choice of orbitals often changes a share by 10 to 60% of itself."}, "notes": ["Our DFT code projects the states on free atoms' orbitals, made orthogonal by Löwdin's method, and our own script averages over energy, so counts and shares are approximate.", "A shell's centre is the mean energy of the middle 80% of its filled states, over all its element's atoms, and its marks are the means around their 10% and 90% points. Its count includes its share of the bonds, so a formally empty shell has one too.", "What a shell has below the lowest energy that is counted, as in the 2s bands of N, O and F, is left out, so its count can be short.", "In our tests against measurement (in arXiv:1505.05245 and arXiv:2007.11150), r²SCAN put the d states of Zn and Cd 1.6 to 3.2 eV too high.", "Energies are from the valence-band top, and states are counted down to −12 eV, or −17 for Cd 4d. A shell may have gaps between its marks, so its centre is a mean and needn't be a level. Weight in a distant band can pull a mark far out, and the centre too.", "The U lowers the filled states of the shell that it acts on and raises the empty ones, so these figures depend on its size.", "The shares of the highest filled and the lowest empty state are means over any states that are degenerate with them. Those within 0.3 eV can differ, since a flatter band nearby can outweigh that state.", "The rest of the states lies in shells that aren't named, such as most elements' outer s, or in no orbital, as between the atoms. Most metals' empty p shells aren't projected on, so their neighbours' counts and shares take in part of that weight.", "The remaining notes are on the crystal's structure and ground state.", "In our tests on five chlorides and bromides, the gap in r²SCAN with a U was up to 1.5 eV too narrow. We have tested no fluoride, whose gap may be several eV too narrow.", "r²SCAN+U+rVV10 can choose the wrong magnetic order, or give one to a crystal that really has none."], "caution": "The crystal's structure or ground state is in some doubt; see the notes after the results.", "values": {"filled_shells": {"Cd 4d": {"electrons_per_atom": 10.0, "centre_eV": -5.25, "lower_mark_eV": -5.9, "upper_mark_eV": -2.9}, "Mn 3d": {"electrons_per_atom": 4.6, "centre_eV": -3.51, "lower_mark_eV": -5.2, "upper_mark_eV": -0.6}, "H 1s": {"electrons_per_atom": 0.3, "centre_eV": -6.02, "lower_mark_eV": -6.4, "upper_mark_eV": -4.3}, "F 2p": {"electrons_per_atom": 5.6, "centre_eV": -2.34, "lower_mark_eV": -5.1, "upper_mark_eV": -0.8}}, "shares_within_0.3_eV_of_the_valence_band_top_percent": {"F 2p": 74, "Mn 3d": 24, "the rest": 1}, "shares_within_0.3_eV_of_the_conduction_band_bottom_percent": {"Mn 3d": 59, "F 2p": 37, "the rest": 4}, "shares_of_the_highest_filled_state_percent": {"F 2p": 75, "Mn 3d": 24, "the rest": 1}, "shares_of_the_lowest_empty_state_percent": {"Mn 3d": 60, "F 2p": 35, "the rest": 4}, "other_spins_edge_below_the_valence_band_top_eV": 0.4, "other_spins_edge_above_the_conduction_band_bottom_eV": 0.61, "top_and_bottom_have_opposite_spins": false}, "structure": {"cell": {"a": 7.986, "b": 5.511, "c": 6.376, "beta": 94.32}, "sites": [["Cd", "2a", 0, 0, 0], ["Mn", "2c", 0, 0, 0.5], ["H", "4i", 0.2767, 0, 0.7724], ["F", "4i", 0.2252, 0, 0.5496], ["F", "4i", 0.2793, 0, 0.9278], ["F", "8j", 0.0121, 0.2243, 0.2926]], "relaxed_in": "r²SCAN+U+rVV10 (U = 1.7 eV on Mn)", "starting_structure": "a calculated one from the Alexandria database"}, "ground_state": {"method": "r²SCAN+U+rVV10", "program": "our DFT code", "energy_above_hull_meV_per_atom": 60, "magnetic_order": "ferromagnetic", "kind_of_order_is_decided_in_this_method": false}, "notes_on_the_results": {"notes": ["The remaining notes are on the crystal's structure and ground state.", "The magnetic order is undecided, since the lowest states are too close to rank with confidence.", "The gap depends on the order: in r²SCAN+U+rVV10 and on the same k-points, another state, with opposed spins and no net moment, has a gap that is 0.27 eV wider."]}, "run_times": {"this_property": ["Our DFT code, r²SCAN+U+rVV10 single point with density of states (12 atoms, 144 k-points, 1,296-point k-mesh for the density of states, spin-polarised): 18 s on 16 vCPUs (AMD EPYC)."]}}